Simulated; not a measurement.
{"formula": "CoNiAl2", "space_group": "P4/mmm", "property": "orbital make-up of the electronic states", "method": {"name": "r²SCAN, with Löwdin's projections of the states", "program": "our DFT code", "known_error": "In our tests on 61 crystals, our DFT code and VASP agreed within 0.05 eV on a centre and 1 point on a share nine times in ten, but another choice of orbitals often changes a share by 10 to 60% of itself, and typically moves a centre by 0.1 eV, or by 0.3 for an early metal's d and 0.7 for a metal's p."}, "notes": ["Our DFT code projects the states on free atoms' orbitals, made orthogonal by Löwdin's method, and our own script averages over energy, so counts and shares are approximate.", "A shell's centre is the mean energy of the middle 80% of its filled states, over all its element's atoms, and its marks are the means around their 10% and 90% points. Its count includes its share of the bonds, so a formally empty shell has one too.", "Energies are from the Fermi level, and states are counted down to −12 eV, or −17 for Al 3p. A shell may have gaps between its marks, so its centre is a mean and needn't be a level. Weight in a distant band can pull a mark far out, and the centre too.", "Densities of states are of both spins, and are converged to about 5%, except beside narrow peaks and in dips. Those at the Fermi level are averaged over about 0.1 eV, so beside a steep edge they take in its tail.", "The rest of the states lies in shells that aren't named, such as most elements' outer s, or in no orbital, as between the atoms. Most metals' empty p shells aren't projected on, so their neighbours' counts and shares take in part of that weight.", "The remaining notes are on the crystal's structure and ground state.", "r²SCAN can give a metal moments that are too large, or that the real one lacks, and can choose the wrong order."], "values": {"filled_shells": {"Co 3d": {"electrons_per_atom": 8.1, "centre_eV": -1.96, "lower_mark_eV": -4.0, "upper_mark_eV": -0.8}, "Ni 3d": {"electrons_per_atom": 8.9, "centre_eV": -2.42, "lower_mark_eV": -4.1, "upper_mark_eV": -1.2}, "Al 3p": {"electrons_per_atom": 2.4, "centre_eV": -4.45, "lower_mark_eV": -8.4, "upper_mark_eV": -1.4}}, "states_at_the_fermi_level_per_eV_per_atom": 0.33, "mean_states_per_eV_per_atom_in_ranges_from_the_fermi_level": {"−1.5 to 0 eV": 0.8, "−0.3 to 0 eV": 0.39, "0 to 0.3 eV": 0.3, "0 to 1.5 eV": 0.34}, "shares_at_the_fermi_level_percent": {"Ni 3d": 30, "Co 3d": 30, "Al 3p": 27, "the rest": 13}, "states_at_the_fermi_level_per_eV_per_atom_of_its_element": {"Co 3d": 0.4, "Ni 3d": 0.4, "Al 3p": 0.18}}, "structure": {"cell": {"a": 2.869, "c": 5.641}, "sites": [["Co", "1a", 0, 0, 0], ["Ni", "1b", 0, 0, 0.5], ["Al", "2h", 0.5, 0.5, 0.2446]], "relaxed_in": "r²SCAN", "starting_structure": "a calculated one from the Materials Project"}, "ground_state": {"method": "r²SCAN", "program": "our DFT code", "energy_above_hull_meV_per_atom": 0, "magnetic_order": "ferromagnetic"}, "notes_on_the_results": {"notes": ["Within 1.5 eV of the Fermi level the density of states, per eV and atom and averaged over about 0.1 eV, is highest (1.85) at the lower end of that range. Within 1.5 eV of the Fermi level it is lowest (0.28) at +0.95 eV."]}, "run_times": {"this_property": ["Our DFT code, r²SCAN single point with density of states (4 atoms, 1,008 k-points, 6,348-point k-mesh for the density of states, spin-polarised): 42 s on 4 vCPUs (AMD EPYC)."]}}